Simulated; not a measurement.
{"formula": "Hf6InSn", "space_group": "P4/mmm", "property": "optical response and colour of a metal", "method": {"name": "r²SCAN", "program": "dft", "known_error": "In our tests on 21 metals, its reflectance near 633 nm missed the measured one by 4 percentage points in the median, but by 19 to 28 in copper, TiN and AuAl₂, and in an earlier test by 38 in VN."}, "notes": ["The spectrum is that of independent particles, without local fields or spin–orbit coupling. The free electrons' damping isn't calculated, but taken as 0.1 eV. The transitions between bands are smeared by 0.1 eV, and their lifetimes, which would smooth peaks and dips, are left out.", "A reflectance is a flat surface's at normal incidence, and the colour is that of its mirror reflection in daylight. They and ε are means over polarisations. The film is free-standing and has that mean ε, and the sunlight is AM1.5G. The sphere is far smaller than the wavelength, and a value for a range is a mean over photon energy.", "The lowest plasmon is taken as the first energy at which ε₁ rises through zero with an ε₂ under 2, or under 5 if that zero is sharp. The strongest peak of energy loss can lie far higher. Over 8 eV ε₁ often grazes zero, so the plasmon can be many eV wide, and another zero could have counted. Its energy hasn't been tested against measurement."], "values": {"unscreened_plasma_energy_of_free_electrons_eV": 3.38, "least_unscreened_plasma_energy_over_polarisations_eV": 3.23, "polarisation_of_plasmon_and_onset": "none, as they are those of the mean ε", "lowest_plasmon_eV": 16.7, "interband_onset_eV": null, "reflectance_percent": {"450 nm": 50, "550 nm": 51, "633 nm": 64, "650 nm": 64}, "permittivity_at_633_nm": {"ε1": -9.3, "ε2": 19}, "interband_ε2": {"0.5 eV": 73, "0.75 eV": 51, "1 eV": 51, "1.25 eV": 42, "1.5 eV": 33, "2 eV": 17, "3 eV": 14, "5 eV": 8.6}, "plasmonic_quality_−ε1/ε2_at_633_nm": 0.49, "colour_CIELAB": {"L*": 78, "a*": 5, "b*": 3, "C*": 6}, "sunlight_absorbed_by_an_opaque_piece_percent": 39, "daylight_through_a_10_nm_film_percent": 27, "width_of_hyperbolic_range_eV": 0.0, "absorption_of_a_small_sphere_in_water_um2_per_um3": {"400 to 700 nm": 16, "700 to 1350 nm": 3.9}, "mean_interband_ε2_from_800_to_2500_nm": 48}, "structure": {"cell": {"a": 4.414, "c": 8.836}, "sites": [["Hf", "1a", 0, 0, 0], ["Hf", "1b", 0, 0, 0.5], ["Hf", "4i", 0, 0.5, 0.2506], ["In", "1c", 0.5, 0.5, 0], ["Sn", "1d", 0.5, 0.5, 0.5]], "relaxed_in": "r²SCAN", "starting_structure": "a calculated one from the Alexandria database"}, "ground_state": {"method": "r²SCAN", "program": "dft", "energy_above_hull_meV_per_atom": 15, "magnetic_order": "none"}, "notes_on_the_results": {"notes": ["The free electrons' plasma energy is 3.38 eV (3.5 across c and 3.2 along c). The mean ε₁ first rises through zero at 0.78 eV, but with an ε₂ of 53 that is too damped to count as a plasmon. The lowest zero that is sharp, or has little loss, is the plasmon at 16.70 eV.", "The mean ε₂ of the transitions between bands is already over 1 at 0.3 eV, the lowest energy that is looked at, so no onset is given. A clear window, in which it stays under 1 just above the plasmon, is looked for only where the plasmon lies under 5 eV.", "The absorption of a small sphere of it in water has no strong, clear peak between 0.5 and 5 eV, but rises to 54 μm² per μm³ by 5 eV. The sphere's plasmon needs ε₁ near −3.5 and a small ε₂.", "From 3.92 eV to 4.20 eV, ε₁ is negative for one polarisation and positive for another, and that is the widest of several such stretches. But to count as hyperbolic it has to be larger in size than ε₂ in both, and no such range is 0.05 eV wide. Within that stretch it comes nearest at 4.04 eV, where ε is 0.23 + 10i across c and −0.40 + 10i along c."]}, "run_times": {"this_property": ["r²SCAN single point with independent-particle optics (8 atoms, 384 k-points, 192-point k-mesh for the optics, 173 bands, k·p interpolation between the k-points): 86 s on 4 vCPUs (AMD EPYC)."]}}